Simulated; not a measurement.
{"material": "amorphous Zr₆₄Pb₃₆ oxide", "family": "optical oxide films and glasses", "design": {"base": "Zr", "second": "Pb", "second_percent": 36, "third": null, "third_percent": 0, "fourth": null, "fourth_percent": 0}, "nominal_atomic_percent": {"O": 62.12, "Pb": 13.64, "Zr": 24.24}, "method": "The learned potential PET-MAD-S 1.6 cooled 6 melts of about 99 atoms (starting temperature 3700 to 4300 K) at 82 to 95 K/ps, with its pressure corrected to DFT's, to 45% of their starting temperature, and then to 300 K in a few ps. r²SCAN+rVV10 then relaxed each glass's atoms and volume at 0 K. Springs kept the hot anions from pairing. So fast a quench leaves more disorder than a real glass has, and the composition may really crystallise or unmix. VASP then calculated the cells in r²SCAN+rVV10 at one k-point, without spin. A cell counts as relaxed if no force is over 0.15 eV/Å. A learned potential proposes how the ions follow a strain or a field, and directions in which it slides are pinned. That can leave one cell's modulus a fifth too high. The moduli are Voigt's averages, an upper bound. Neighbours are counted within 1.32 times the cation's usual distance to its three nearest anions, and their means are over the cations. The mean bond length averages each kind of bond's median. The formation energy is from the elements' crystals and molecules, whose runs had their own cutoff and k-meshes, with no correction. The electrons' responses are plain r²SCAN's. The spectrum is of independent electrons on a finer mesh, with the empty bands raised by HSE06's shift. Tauc's line is fitted where α is 30,000 to 200,000 per cm, and no gap is given where it ends well below the cells' lowest transitions. The index is at 633 nm, from ε∞ in a finite field, with that spectrum's dispersion.", "check_against_measurements": {"summary": "Against measurements on dense films and bulk glasses of oxides and oxynitrides, this method's mean error, and its root-mean-square error in a change, were: density 1% low and 5% (45 cases); Young's modulus 18% low and 21% (29 cases); index 1% high and 3% (34 cases); dielectric constant κ 3% low and 37% (76 cases); Tauc gap 13% low and 23% (31 cases, and 1 with no value). Over amorphous materials of all sorts, they were 1% high and 2% for 50 bond lengths, and 1% high and 13% for 53 coordination numbers. No formation energy or thermal conductivity was compared.", "properties": {"density": {"bar": "met", "least_change_taken_as_resolved": "12%"}, "Young's modulus": {"bar": "missed, with an error in a change of 21% (23% among films), against a bar of 11% and 64% for predicting no change", "least_change_taken_as_resolved": "26%"}, "refractive index": {"bar": "missed, with an error in a change of 4.1% among films, against a bar of 3.5% and 19% for predicting no change", "least_change_taken_as_resolved": "7%"}, "dielectric constant κ": {"bar": "missed, with an error in a change of 37% (45% among films), against a bar of 15% and 90% for predicting no change", "least_change_taken_as_resolved": "57%"}, "Tauc gap": {"bar": "missed, with an error in a change of 23%, against a bar of 9% and 39% for predicting no change", "least_change_taken_as_resolved": "26%"}, "mean bond length": {"bar": "missed, with an error in a change of 2.7% among films, against a bar of 2% and 22% for predicting no change", "least_change_taken_as_resolved": "4%"}, "mean coordination number": {"bar": "missed, with an error in a change of 13% (15% among films), against a bar of 10% and 69% for predicting no change", "least_change_taken_as_resolved": "17%"}}}, "caution": "Some of these results are doubtful; see the notes after them.", "density_g_per_cm3": {"mean": 6.446, "standard_error": 0.108, "cells": 6}, "youngs_modulus_gpa": {"mean": 70.575, "standard_error": 4.189, "cells": 6}, "refractive_index": {"mean": 2.262, "standard_error": 0.024, "cells": 4}, "static_dielectric_constant": {"mean": 23.479, "standard_error": 2.078, "cells": 4}, "mean_coordination": {"mean": 5.693, "standard_error": 0.071, "cells": 6}, "mean_bond_length_angstrom": {"mean": 2.216, "standard_error": 0.005, "cells": 6}, "formation_energy_ev_per_atom": {"mean": -2.965, "standard_error": 0.012, "cells": 6}, "reuss_lower_bound_on_youngs_modulus_gpa": 61.655, "neighbours": {"O": {"Pb": {"number": 1.084, "median_distance_angstrom": 2.435}, "Zr": {"number": 2.388, "median_distance_angstrom": 2.117}}, "Pb": {"O": {"number": 4.938, "median_distance_angstrom": 2.435}}, "Zr": {"O": {"number": 6.118, "median_distance_angstrom": 2.117}}}, "spectrum": {"note": "Near and below the gap it includes the defect states that so fast a quench leaves.", "photon_energy_ev": [2.3, 2.8, 3.3, 3.8, 4.3, 4.8, 5.3, 5.8, 6.3], "epsilon_2": [0.0, 0.0, 0.0, 0.188, 0.873, 1.616, 2.692, 4.189, 5.632]}, "notes_on_the_results": {"known_limit": "In the comparison with measurements, five of nine films with much La or Zr had a calculated κ of 1.6 to 1.8 times the measured one, though two of LaLuO₃ had a third too little. So a rise in κ that comes from adding either may not be real. ", "remarks": ["HSE06's highest filled and lowest empty levels at Γ, which may be a defect's, lie 3.85, 3.80, 3.51, 3.83 eV apart in the cells. It puts the six levels on each side of the gap 0.75 eV further apart, on average, than r²SCAN does.", "Tauc's line is fitted to the cells' mean r²SCAN spectrum of independent electrons, raised by that much, where α is 30,000 to 200,000 cm⁻¹. α first reaches 10,000 cm⁻¹ at 3.75 eV and 100,000 cm⁻¹ at 4.60 eV.", "The cells' own indices are 2.236, 2.263, 2.327, 2.219, and those cells' mean density is 6.554 g/cm³."]}, "run_times": ["melt and quench on the learned potential PET-MAD-S 1.6 (with VASP's single points, to correct its pressure), 6 runs (98 to 100 atoms): 6,978 to 7,746 s each on 4 vCPUs (AMD EPYC).", "r²SCAN+rVV10 relaxation in VASP, 6 runs (98 to 100 atoms): 680 to 1,898 s each on 16 vCPUs (AMD EPYC, Intel Xeon).", "r²SCAN response to a field in VASP, 4 runs (98 to 100 atoms): 2,257 to 3,272 s each on 16 vCPUs (AMD EPYC).", "r²SCAN response to a field in VASP (again, by damped steps, as the Born charges had missed their sum rule), 4 runs (98 to 100 atoms): 2,441 to 2,790 s each on 16 vCPUs (Intel Xeon).", "r²SCAN+rVV10 force constants in VASP, 4 runs (98 to 100 atoms): 749 to 1,149 s each on 16 vCPUs (AMD EPYC).", "r²SCAN+rVV10 elastic constants in VASP, 6 runs (98 to 100 atoms): 1,317 to 1,886 s each on 16 vCPUs (AMD EPYC, Intel Xeon).", "HSE06 levels in VASP, 4 runs (98 to 100 atoms): 342 to 454 s each on 16 vCPUs (AMD EPYC, Intel Xeon).", "r²SCAN optical spectrum in VASP, 4 runs (98 to 100 atoms): 1,211 to 2,054 s each on 16 vCPUs (AMD EPYC, Intel Xeon)."]}